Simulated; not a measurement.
{"fragment": "CH3C(CH)(O)O", "formula": "C3H4O2", "face": "Ir(100)", "about": "Part of a network of reactions for the thermal atomic layer deposition of Ir on itself. The slab was cut from the crystal at rev-vdW-DF2's lattice (a = 3.859 Å), and is 7.7 Å thick, with its lowest 60% of atoms held. In rev-vdW-DF2 its surface energy is 22% above that of the lowest face that was tried, (111). In rev-vdW-DF2's tests of this slab with Cl, CO and an adatom, a finer k-mesh than the energies' moved an energy of adsorption by up to 0.009 eV (0.5%), a wider cell (where the site was the same) by 0.02 eV (0.9%), and more held layers by 0.06 eV (3.3%), where the percentages are of those energies' mean size. This face is as it was cut. A real clean Ir(100) takes on a denser, nearly hexagonal top layer, which many adsorbates undo, and which wasn't calculated.", "method": "Plane-wave PAW DFT. rev-vdW-DF2 made the structures and vibrations, from starts that learned potentials proposed, and r²SCAN+rVV10, optB88-vdW and RPBE are single points on those structures. optB88-vdW is close kin to rev-vdW-DF2, so their agreement shows little, and RPBE has no dispersion, so it binds large fragments too weakly. A star marks what is adsorbed. Each fragment is alone in its cell on a clean face, where a film that grows is crowded and rough. Energies are electronic, with no zero-point energy unless they say so. The slab is Ir80, with its lowest 48 atoms held, in a cell of 1.19 nm² by 25 Å, with a dipole correction. Its k-mesh is 2×2 shifted for structures and 3×3 shifted for energies, which are extrapolated from a Gaussian smearing of 0.2 eV. Each energy had a search for lower electronic states. rev-vdW-DF2's also tested for a magnet, and the other methods have spin only where it found one. Free molecules and solids were relaxed in rev-vdW-DF2 too, in cells and meshes of their own, and each method has one cutoff for them and the slab. Atoms count as bonded within 1.22 times the sum of their covalent radii plus 0.1 Å, and hollows of different stacking aren't told apart. Wavenumbers are with the slab held still, so by the reduced mass the stretch of a bond to one of its atoms is too low, by up to about half where that atom is much the lighter.", "search": "The learned potential PET-MAD relaxed 112 starts, which were made by docking it at random sites. It then tried 96 changes to the lowest. Another learned potential relaxed 144 more starts. DFT relaxed 4 of the proposed structures.", "known_errors": ["Against 9 binding energies of H, O and small molecules on Ru, Rh and Ir, derived from measurements, the mean absolute error was 0.33 eV (29% of the mean size) in rev-vdW-DF2, 0.49 (43%) in r²SCAN+rVV10, 0.33 (29%) in optB88-vdW and 0.29 (25%) in RPBE. In rev-vdW-DF2, all of them were too strong. RPBE's error is mostly that of NH₃ and two alkanes, which it binds too weakly or not at all. In rev-vdW-DF2, 7 differences between them of over 0.2 eV (0.61 on average) were 25% off, and 100% had the right sign. So rev-vdW-DF2 missed our pass mark (0.2 eV and 25%, with differences under 50% off and 85% right in sign). Trends between faces are barely tested. No measured case had a halogen, a precursor or a large ligand, or was on Mo or a compound.", "A random 75 early fragments were searched again, about three times as hard and from another seed. In rev-vdW-DF2 that found a state over 0.1 eV lower (3% of a mean formation energy) in 6 of them, by at most 0.8 eV. The larger ones among them had had about 50 to 65 starts on PET-MAD, where later ones have 112."], "first_starts_that_became_something_else_on_PET-MAD": {"CH3C(CH)O* + O*": 20, "CH3C(O)CHO*": 5, "cyclo[C(CH3)(O)CHO]*": 4, "CH3C(O)OC* + H*": 1, "others": 4}, "formation_energy_eV": {"reaction": "3 CH4(g) + 2 H2O(g) → CH3C(CH)(O)O* + 6 H2(g)", "rev-vdW-DF2": 2.82, "r²SCAN+rVV10": 2.98, "optB88-vdW": 2.75, "RPBE": 4.59, "range": "1.84 eV, 56% of their mean size (0.23 eV without RPBE)", "signs": "agree"}, "in_rev-vdW-DF2": {"bonded": "C to 2 Ir; O to 2 Ir; O to 1 Ir", "bonds_to_the_slab_Å": {"C1–Ir(s)": [2.0, 2.13], "O8–Ir(s)": [2.01, 2.11], "O9–Ir(s)": [2.02]}, "own_bonds_Å": {"C1–H2": 1.1, "C1–C3": 1.53, "C3–C4": 1.51, "C4–H5": 1.1, "C4–H6": 1.1, "C4–H7": 1.1, "C3–O8": 1.55, "C3–O9": 1.36}, "bader_charge_e": -0.98, "bader_charges_e": {"C1": -0.26, "H2": 0.06, "C3": 0.9, "C4": 0.04, "H5": 0.02, "H6": 0.04, "H7": 0.03, "O8": -0.82, "O9": -0.99}, "work_function_eV": {"clean": 5.81, "with_it": 5.34}, "d_band_centre_of_the_bonded_atoms_when_clean_eV": -2.02, "largest_move_of_a_slab_atom_Å": 0.26, "wavenumbers_cm-1": "142 164 206 219 268 332 358 445 479 550 576 608 661 774 827 937 1012 1067 1140 1205 1345 1422 1425 2958 3004 3036 3044", "poses_and_their_eV_above_it_on_the_structures_mesh": [["C to 2 Ir; O to 2 Ir; O to 1 Ir", 0.0], ["C to 2 Ir; O to 1 Ir (×2)", 0.01], ["C to 2 Ir; O to 2 Ir (×2)", 0.12]], "structure_Å": "C1 0.00 0.00 1.65; H2 -0.05 -0.84 2.35; C3 0.28 1.37 2.29; C4 0.59 1.34 3.77; H5 1.36 0.60 3.98; H6 0.93 2.34 4.09; H7 -0.33 1.09 4.33; O8 1.63 1.60 1.58; O9 -0.59 2.37 2.01; Ir(s) 1.60 -0.03 0.24; Ir(s) -1.17 0.00 0.02; Ir(s) 1.67 2.90 0.04; Ir(s) -1.12 2.78 0.10"}, "run_times": ["a search for a fragment's poses with the learned potential PET-MAD (89 atoms): 569 s on 16 vCPUs (AMD EPYC).", "relaxations with a learned potential, and not DFT (89 atoms): 20 s on one shared H100.", "rev-vdW-DF2 relaxation of a slab, 5 runs (80 to 89 atoms): 58 to 215 s each on 16 vCPUs (AMD EPYC, Intel Xeon).", "rev-vdW-DF2 single point on a slab, with a search for lower electronic states, 4 runs (80 to 89 atoms): 29 to 2,264 s each on 16 vCPUs (AMD EPYC, Intel Xeon).", "r²SCAN+rVV10 single point on a slab, with a search for lower electronic states, 2 runs (80 to 89 atoms): 193 to 254 s each on 16 vCPUs (AMD EPYC).", "optB88-vdW single point on a slab, with a search for lower electronic states, 2 runs (80 to 89 atoms): 49 to 105 s each on 16 vCPUs (AMD EPYC).", "RPBE single point on a slab, with a search for lower electronic states, 2 runs (80 to 89 atoms): 56 to 77 s each on 16 vCPUs (AMD EPYC).", "rev-vdW-DF2 force constants of an adsorbate by finite differences in the DFT code, 2 runs (89 atoms): 921 to 3,392 s each on 16 vCPUs (AMD EPYC, Intel Xeon)."]}